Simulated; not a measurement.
{"formula": "Hg3PaTe2Cl6", "space_group": "P2_1/c", "property": "relaxed structure and formation energy", "method": {"name": "r²SCAN+rVV10", "program": "dft", "known_error": "On compounds of Pa to Cm in our tests, with or without rVV10, it missed over 50 measured formation enthalpies by 0.07 to 0.08 eV per atom and 147 volumes by 2.2% on average. Its competing phases and elements may have used any of our builds. Put on one zero, their energies agreed within 0.13 meV per atom in nine of ten, but about one magnetic run in fifty ended in another state."}, "notes": ["The values with spin–orbit coupling rest on a further run, with no atom moved and the spins started along c. All the others leave it out. With Pa to Cm we haven't tested the coupling's effect on the formation energy against measurement, and it can differ much between functionals and between programs.", "The hull is built from a list of measured and predicted phases of these elements, in the same method. Most of those were relaxed by a learned potential and then loosely by DFT, which in a few left the potential's cell as it was.", "In our tests the cohesive energies of Th to Cm missed by up to 1 eV per atom.", "A label such as Hg1 counts that element's sites, in the structure's order.", "Few compounds of Pa have been made, so a missing competing phase is likelier than usual.", "A partly filled 5f shell has several states in r²SCAN, and a calculation can end in one that is up to 0.1 eV per atom above the lowest, with another gap and another ranking of the magnetic orders.", "The moments on protactinium are the spins alone, without the orbital moment, which opposes the spin and is usually as large or larger. The real moments on protactinium, and their order, may be quite different, or they may vanish.", "Protactinium has no stable isotope, so this crystal is radioactive.", "With spin–orbit coupling a gap in r²SCAN+rVV10 is usually too narrow, so it needn't be nearer the real one than the gap without.", "r²SCAN+rVV10 can choose the wrong magnetic order, or give one to a crystal that really has none."], "caution": "Some of these results are doubtful; see the notes after them.", "structure": {"cell": {"a": 6.813, "b": 7.898, "c": 13.684, "beta": 91.76}, "sites": [["Hg", "2a", 0, 0, 0], ["Hg", "4e", -0.0016, 0.2055, 0.7375], ["Pa", "2d", 0.5, 0, 0.5], ["Te", "4e", 0.2072, 0.0328, 0.1699], ["Cl", "4e", 0.1763, 0.1588, 0.4396], ["Cl", "4e", 0.3358, 0.552, 0.1704], ["Cl", "4e", 0.3468, 0.7836, 0.9275]], "relaxed_in": "r²SCAN+rVV10", "before_relaxation": {"source": "a guess, made by putting other elements into another crystal's structure, and relaxing or resizing it with learned potentials", "space_group": "P2_1/c", "cell": {"a": 7.108, "b": 8.221, "c": 14.236, "beta": 90.78}, "sites": [["Hg", "2a", 0, 0, 0], ["Hg", "4e", 0.0045, 0.239, 0.7474], ["Pa", "2d", 0.5, 0, 0.5], ["Te", "4e", 0.1874, 0.0055, 0.1677], ["Cl", "4e", 0.2645, 0.2156, 0.4287], ["Cl", "4e", 0.2936, 0.5119, 0.1523], ["Cl", "4e", 0.294, 0.7347, 0.9259]]}}, "values": {"formation_energy_eV_per_atom": -1.301, "energy_above_hull_meV_per_atom": 0, "cohesive_energy_eV_per_atom": 3.13, "band_gap_eV": 0.81, "gap_is_direct": true, "least_direct_gap_eV": 0.81, "density_g_per_cm3": 5.87, "volume_Å3_per_atom": 30.67, "magnetic_order": "ferromagnetic", "kind_of_order_is_decided_in_this_method": false, "net_moment_μB_per_formula_unit": 1.0, "formation_energy_with_spin_orbit_eV_per_atom": -1.297, "band_gap_with_spin_orbit_eV": 0.6, "dimensions_of_bonding": 3, "is_polar": false, "nearest_neighbours_Å": {"Pa–Cl": 2.65, "Hg–Te": 2.69}, "neighbours": {"Hg1 and Hg2": "2 Te at 2.69 to 2.70 Å (172 to 180° apart) and 4 Cl at 3.07 to 3.27 Å", "Pa": "6 Cl at 2.65 Å [PaCl₆ octahedron]", "Te": "3 Hg (2 at 2.69 and 1 at 2.70 Å)", "Cl1 and Cl2": "1 Pa at 2.65 Å and 2 Hg at 3.07 to 3.26 Å", "Cl3": "1 Pa at 2.65 Å and 1 Hg at 3.10 Å"}, "shortest_distances_of_other_pairs_Å": {"Hg–Hg": 3.94}, "lowest_mixture_of_other_formulas": [{"formula": "Hg3Te2Cl2", "space_group": "I2_13", "share_of_atoms": 0.583, "formation_energy_eV_per_atom": -0.55, "structure_is_from": "the Materials Project"}, {"formula": "PaCl4", "space_group": "I4_1/amd", "share_of_atoms": 0.417, "formation_energy_eV_per_atom": -2.295, "structure_is_from": "the Materials Project"}], "energy_above_that_mixture_meV_per_atom": -24}, "notes_on_the_results": {"notes": ["DFT reaches this structure both by itself and after a learned potential has taken the relaxation's first steps. No distortion of lower symmetry was looked for, except any that an order of spins or orbitals brings, so the crystal may be unstable against one.", "The lowest orders that were compared lie within 1 meV per magnetic atom of each other, so in this method the crystal would order only below about 10 K, if at all, unless other pairs of spins couple more strongly.", "The crystal's relaxation moved far from the starting structure.", "Through its 2 Te and 4 Cl, each Hg shares edges with 4 Hg, and corners with 4 Pa. Through its 6 Cl, Pa shares corners with 12 Hg.", "The formation energy is relative to solid Hg, tetragonal Pa, trigonal Te and Cl₂ molecules.", "The magnetic order is undecided, since the lowest states are too close to rank with confidence.", "The band gap is direct, at a point near k = (0, 0.33, 0). Both edges of the gap belong to the majority spin. r²SCAN puts the filled 5f levels of protactinium too high and the empty ones too low, so the real gap may be much wider than r²SCAN's, as it was by 1.5 to 2 eV in our tests of three dioxides. Here k is in the reciprocal axes of the conventional cell.", "Spin–orbit coupling changes the gap by at most a third, and on average narrows the direct gaps by under a third of the least one, so the bands are taken not to be inverted by it. Its band edges weren't searched for again with spin–orbit coupling, so its gap with that may be too wide."]}, "run_times": {"relaxation_and_ground_state": ["The learned potential PET-MAD, first guess at the structure, which DFT may not use (24 atoms): 17 s on 4 vCPUs (AMD EPYC).", "r²SCAN+rVV10 single point, 15 runs (spin-polarised): from 8 s (24 atoms, 16 k-points, light settings) to 39 s (24 atoms, 64 k-points) on 16 vCPUs, summing to 4.7 min.", "r²SCAN+rVV10 single point (24 atoms, 18 k-points, light settings): 12 s on 4 vCPUs (AMD EPYC).", "r²SCAN+rVV10 relaxation, 6 runs (spin-polarised): from 18 s (24 atoms, 30 k-points, 2 steps) to 91 s (24 atoms, 24 k-points, 13 steps) on 16 vCPUs (AMD EPYC), summing to 4.3 min.", "r²SCAN+rVV10 single point with band energies, 3 runs (24 atoms, spin-polarised): from 25 s (18 k-points, bands at 17 k-points) to 54 s (48 k-points, bands at 85 k-points) on 16 vCPUs (AMD EPYC), summing to 1.9 min.", "r²SCAN+rVV10+SOC single point with band energies (24 atoms, 18 k-points, bands at 17 k-points): 49 s on 16 vCPUs (AMD EPYC).", "Together these used 3.2 vCPU-hours."]}}